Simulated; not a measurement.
{"formula": "PdAg2Au", "space_group": "F-43m", "property": "plasma frequency and Fermi velocity", "method": {"name": "r²SCAN", "program": "The DFT code and BoltzTraP2 26.3.1", "known_error": "In our tests on 28 metals, its plasma frequencies missed the measured ones by 13% in the median and were mostly too high, most of all in the magnets Fe and FeSn, at 1.7 and 2.6 times the measured."}, "notes": ["BoltzTraP2 interpolated the bands from 120 irreducible k-points. The sums over the Fermi surface are at 300 K, without spin–orbit coupling. The plasma frequency is Drude's, unscreened. All electrons are taken to have one mean free path λ, which isn't calculated. Correlations that make electrons heavier are left out."], "structure": {"cell": {"a": 6.451}, "sites": [["Pd", "4a", 0, 0, 0], ["Ag", "4b", 0.5, 0.5, 0.5], ["Ag", "4c", 0.25, 0.25, 0.25], ["Au", "4d", 0.75, 0.75, 0.75]], "relaxed_in": "r²SCAN", "starting_structure": "a calculated one from the Open Quantum Materials Database"}, "values": {"plasma_frequency_eV": 6.72, "rms_fermi_velocity_1e5_m_per_s": 10.7, "resistivity_times_mean_free_path_1e-16_ohm_m2": 11.8}, "ground_state": {"method": "r²SCAN", "program": "dft", "energy_above_hull_meV_per_atom": 33, "magnetic_order": "none"}, "notes_on_the_results": {"notes": ["On their own k-mesh, these sums have 0.26 states per eV and atom at the Fermi level.", "The remaining notes are on the crystal's structure and ground state.", "The crystal lies 33 meV per atom above another structure of this formula, one from Alexandria in space group P4/mmm."]}, "run_times": {"this_property": ["r²SCAN single point with band energies, 3 runs (4 atoms, 9×9×9 k-mesh): from 9 s (bands at 47 k-points) to 22 s (bands at 320 k-points) on 4 vCPUs (Intel Xeon), summing to 44 s.", "BoltzTraP2, band interpolation and Boltzmann transport, 2 runs (4 atoms, 3 bands): 6 s (47 irreducible k-points) and 6 s (120 irreducible k-points) on 4 vCPUs (AMD EPYC).", "Together these used 3.7 vCPU-minutes."]}}